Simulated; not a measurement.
{"series": "A free film of cubic (fluorite, Fm-3m) CeO2 with (100) faces, 6 layers of cations thick, at its crystal's own lattice, with both faces ended alike", "what_changes": "the ending", "about": "These values are gathered from the members' own records, and the series may have further members that aren't given here. A pair of members is compared in the methods that have both. The methods disagree on it if two put it in opposite orders, each by more than any stated margin, and it's otherwise too close to tell if one is within that margin. Signs are counted likewise. A percentage is null where the mean size is within the margin. Agreement between methods doesn't show that they're right.", "quantities": [{"quantity": "the film's gap, in eV", "methods_and_checks": [{"for": ["bare"], "about": "Single points, in VASP unless another code is named, on r²SCAN+rVV10 structures that the learned potential PET-MAD searched, at 0 K with static nuclei. One-shot HSE06 is HSE06's energy and levels on r²SCAN+rVV10's orbitals, without self-consistency. The crystals' ionisation energies in HSE06, one-shot or self-consistent, against 9 from photoemission on oxides and GaN: 7% off on average (our mark is 10%), and 3 are too large in size; the changes between them are 71% off (mark 50%), and 24 of 27 go the right way. This missed our marks. A search with twice the effort, from another seed, found a lower form, by over 0.02 J/m², in 0 of 40 bare films that keep their phase. The largest gain was 0.00 J/m², or 0% of their mean surface energy. The records give the forms so found, but a film with no such start may have missed as much. One-shot gaps are wider than self-consistent ones by 10% in TiO2, 32% in CeO2, and within 5% of them in our other compounds that had both."}, {"for": ["1 × (H2O taken up) on each face", "2 × (H2O taken up) on each face", "3 × (H2O taken up) on each face", "4 × (H2O taken up) on each face", "1 × (HF taken up) on each face", "3 × (HF taken up) on each face", "1 × (HCl taken up) on each face", "1 × (NH3 taken up) on each face", "1 × (O replaced by NH) on each face"], "about": "Single points, in VASP unless another code is named, on r²SCAN+rVV10 structures that the learned potential PET-MAD searched, at 0 K with static nuclei. One-shot HSE06 is HSE06's energy and levels on r²SCAN+rVV10's orbitals, without self-consistency. The crystals' ionisation energies in HSE06, one-shot or self-consistent, against 9 from photoemission on oxides and GaN: 7% off on average (our mark is 10%), and 3 are too large in size; the changes between them are 71% off (mark 50%), and 24 of 27 go the right way. This missed our marks. A search with twice the effort, from another seed, found a lower form, by over 0.02 J/m², in 3 of 34 films with an ending or moved ions that keep their phase. The largest gain was 0.09 J/m², or 8% of their mean surface energy. The records give the forms so found, but a film with no such start may have missed as much. With hydrogen on the faces, the levels depend on which of several nearly tied arrangements is lowest. In 33 of our first 94 watered films with several forms, those within 0.1 eV of each other differed by over 0.5 eV in the vacuum's step, and by up to 1.9 eV, or 30% of an ionisation energy. One-shot gaps are wider than self-consistent ones by 10% in TiO2, 32% in CeO2, and within 5% of them in our other compounds that had both."}, {"for": ["1 × (O replaced by 2 F) on each face", "1 × (O replaced by 2 Cl) on each face", "1 × (3 O replaced by 2 N) on each face", "1 × (O added as a peroxide) on each face"], "about": "Single points, in VASP unless another code is named, on r²SCAN+rVV10 structures that the learned potential PET-MAD searched, at 0 K with static nuclei. One-shot HSE06 is HSE06's energy and levels on r²SCAN+rVV10's orbitals, without self-consistency. The crystals' ionisation energies in HSE06, one-shot or self-consistent, against 9 from photoemission on oxides and GaN: 7% off on average (our mark is 10%), and 3 are too large in size; the changes between them are 71% off (mark 50%), and 24 of 27 go the right way. This missed our marks. A search with twice the effort, from another seed, found a lower form, by over 0.02 J/m², in 3 of 34 films with an ending or moved ions that keep their phase. The largest gain was 0.09 J/m², or 8% of their mean surface energy. The records give the forms so found, but a film with no such start may have missed as much. One-shot gaps are wider than self-consistent ones by 10% in TiO2, 32% in CeO2, and within 5% of them in our other compounds that had both."}], "members": [{"member": "bare", "r²SCAN+rVV10": 1.87, "one-shot HSE06": 4.16, "HSE06": 3.15}, {"member": "1 × (H2O taken up) on each face", "r²SCAN+rVV10": 2.13, "one-shot HSE06": 4.4, "HSE06": 3.48}, {"member": "2 × (H2O taken up) on each face", "r²SCAN+rVV10": 2.22, "one-shot HSE06": 4.53, "HSE06": 3.56}, {"member": "3 × (H2O taken up) on each face", "note": "Some of its molecules are on no cation, and its levels depend on how those are turned, so they aren't compared."}, {"member": "4 × (H2O taken up) on each face", "note": "Some of its molecules are on no cation, and its levels depend on how those are turned, so they aren't compared."}, {"member": "1 × (HF taken up) on each face", "r²SCAN+rVV10": 2.16, "one-shot HSE06": 4.43, "HSE06": 3.51}, {"member": "3 × (HF taken up) on each face", "note": "Some of its molecules are on no cation, and its levels depend on how those are turned, so they aren't compared."}, {"member": "1 × (HCl taken up) on each face", "r²SCAN+rVV10": 1.82, "one-shot HSE06": 4.13, "HSE06": 3.08}, {"member": "1 × (NH3 taken up) on each face", "r²SCAN+rVV10": 1.59, "one-shot HSE06": 3.79, "HSE06": 2.82}, {"member": "1 × (O replaced by 2 F) on each face", "r²SCAN+rVV10": 2.2, "one-shot HSE06": 4.44, "HSE06": 3.54}, {"member": "1 × (O replaced by 2 Cl) on each face", "r²SCAN+rVV10": 1.37, "one-shot HSE06": 3.62, "HSE06": 2.49}, {"member": "1 × (O replaced by NH) on each face", "r²SCAN+rVV10": 1.09, "one-shot HSE06": 3.13, "HSE06": 2.12}, {"member": "1 × (3 O replaced by 2 N) on each face", "r²SCAN+rVV10": 1.54, "one-shot HSE06": 3.4, "HSE06": 2.63}, {"member": "1 × (O added as a peroxide) on each face", "r²SCAN+rVV10": 1.25, "one-shot HSE06": 3.61, "HSE06": 2.5}], "agreement": {"margin": 0.05, "all methods": {"on_each_member's_sign": {"agree": 11, "disagree": 0}, "on_each_pair's_order": {"agree": 45, "disagree": 2, "too_close_to_tell": 8}}, "one-shot HSE06 against r²SCAN+rVV10": {"on_each_member's_sign": {"agree": 11, "disagree": 0}, "on_each_pair's_order": {"agree": 46, "disagree": 2, "too_close_to_tell": 7}, "mean_difference": 2.22, "mean_absolute_difference_as_percent_of_the_mean_size": 126.8, "mean_absolute_difference_in_changes_between_members_as_percent_of_their_mean_size": 30.3}, "HSE06 against r²SCAN+rVV10": {"on_each_member's_sign": {"agree": 11, "disagree": 0}, "on_each_pair's_order": {"agree": 48, "disagree": 0, "too_close_to_tell": 7}, "mean_difference": 1.24, "mean_absolute_difference_as_percent_of_the_mean_size": 70.9, "mean_absolute_difference_in_changes_between_members_as_percent_of_their_mean_size": 26.7}}}, {"quantity": "the crystal's ionisation energy through the film's faces, as their mean, in eV", "methods_and_checks": [{"for": ["bare"], "about": "Single points, in VASP unless another code is named, on r²SCAN+rVV10 structures that the learned potential PET-MAD searched, at 0 K with static nuclei. One-shot HSE06 is HSE06's energy and levels on r²SCAN+rVV10's orbitals, without self-consistency. The crystals' ionisation energies in HSE06, one-shot or self-consistent, against 9 from photoemission on oxides and GaN: 7% off on average (our mark is 10%), and 3 are too large in size; the changes between them are 71% off (mark 50%), and 24 of 27 go the right way. This missed our marks. A search with twice the effort, from another seed, found a lower form, by over 0.02 J/m², in 0 of 40 bare films that keep their phase. The largest gain was 0.00 J/m², or 0% of their mean surface energy. The records give the forms so found, but a film with no such start may have missed as much. One-shot gaps are wider than self-consistent ones by 10% in TiO2, 32% in CeO2, and within 5% of them in our other compounds that had both."}, {"for": ["1 × (H2O taken up) on each face", "2 × (H2O taken up) on each face", "3 × (H2O taken up) on each face", "4 × (H2O taken up) on each face", "1 × (HF taken up) on each face", "3 × (HF taken up) on each face", "1 × (HCl taken up) on each face", "1 × (NH3 taken up) on each face", "1 × (O replaced by NH) on each face"], "about": "Single points, in VASP unless another code is named, on r²SCAN+rVV10 structures that the learned potential PET-MAD searched, at 0 K with static nuclei. One-shot HSE06 is HSE06's energy and levels on r²SCAN+rVV10's orbitals, without self-consistency. The crystals' ionisation energies in HSE06, one-shot or self-consistent, against 9 from photoemission on oxides and GaN: 7% off on average (our mark is 10%), and 3 are too large in size; the changes between them are 71% off (mark 50%), and 24 of 27 go the right way. This missed our marks. A search with twice the effort, from another seed, found a lower form, by over 0.02 J/m², in 3 of 34 films with an ending or moved ions that keep their phase. The largest gain was 0.09 J/m², or 8% of their mean surface energy. The records give the forms so found, but a film with no such start may have missed as much. With hydrogen on the faces, the levels depend on which of several nearly tied arrangements is lowest. In 33 of our first 94 watered films with several forms, those within 0.1 eV of each other differed by over 0.5 eV in the vacuum's step, and by up to 1.9 eV, or 30% of an ionisation energy. One-shot gaps are wider than self-consistent ones by 10% in TiO2, 32% in CeO2, and within 5% of them in our other compounds that had both."}, {"for": ["1 × (O replaced by 2 F) on each face", "1 × (O replaced by 2 Cl) on each face", "1 × (3 O replaced by 2 N) on each face", "1 × (O added as a peroxide) on each face"], "about": "Single points, in VASP unless another code is named, on r²SCAN+rVV10 structures that the learned potential PET-MAD searched, at 0 K with static nuclei. One-shot HSE06 is HSE06's energy and levels on r²SCAN+rVV10's orbitals, without self-consistency. The crystals' ionisation energies in HSE06, one-shot or self-consistent, against 9 from photoemission on oxides and GaN: 7% off on average (our mark is 10%), and 3 are too large in size; the changes between them are 71% off (mark 50%), and 24 of 27 go the right way. This missed our marks. A search with twice the effort, from another seed, found a lower form, by over 0.02 J/m², in 3 of 34 films with an ending or moved ions that keep their phase. The largest gain was 0.09 J/m², or 8% of their mean surface energy. The records give the forms so found, but a film with no such start may have missed as much. One-shot gaps are wider than self-consistent ones by 10% in TiO2, 32% in CeO2, and within 5% of them in our other compounds that had both."}], "members": [{"member": "bare", "r²SCAN+rVV10": 7.57, "one-shot HSE06": 8.13, "HSE06": 8.3}, {"member": "1 × (H2O taken up) on each face", "r²SCAN+rVV10": 6.7, "one-shot HSE06": 7.25, "HSE06": 7.41}, {"member": "2 × (H2O taken up) on each face", "r²SCAN+rVV10": 6.29, "one-shot HSE06": 6.85, "HSE06": 7.0}, {"member": "3 × (H2O taken up) on each face", "note": "Some of its molecules are on no cation, and its levels depend on how those are turned, so they aren't compared."}, {"member": "4 × (H2O taken up) on each face", "note": "Some of its molecules are on no cation, and its levels depend on how those are turned, so they aren't compared."}, {"member": "1 × (HF taken up) on each face", "r²SCAN+rVV10": 7.63, "one-shot HSE06": 8.17, "HSE06": 8.33}, {"member": "3 × (HF taken up) on each face", "note": "Some of its molecules are on no cation, and its levels depend on how those are turned, so they aren't compared."}, {"member": "1 × (HCl taken up) on each face", "r²SCAN+rVV10": 8.22, "one-shot HSE06": 8.77, "HSE06": 8.96}, {"member": "1 × (NH3 taken up) on each face", "r²SCAN+rVV10": 6.38, "one-shot HSE06": 6.94, "HSE06": 7.13}, {"member": "1 × (O replaced by 2 F) on each face", "r²SCAN+rVV10": 7.99, "one-shot HSE06": 8.54, "HSE06": 8.67}, {"member": "1 × (O replaced by 2 Cl) on each face", "r²SCAN+rVV10": 9.03, "one-shot HSE06": 9.58, "HSE06": 9.86}, {"member": "1 × (O replaced by NH) on each face", "r²SCAN+rVV10": 6.86, "one-shot HSE06": 7.42, "HSE06": 7.64}, {"member": "1 × (3 O replaced by 2 N) on each face", "r²SCAN+rVV10": 5.6, "one-shot HSE06": 6.18, "HSE06": 6.2}, {"member": "1 × (O added as a peroxide) on each face", "r²SCAN+rVV10": 7.87, "one-shot HSE06": 8.44, "HSE06": 8.72}], "agreement": {"margin": 0.05, "all methods": {"on_each_member's_sign": {"agree": 11, "disagree": 0}, "on_each_pair's_order": {"agree": 53, "disagree": 0, "too_close_to_tell": 2}}, "one-shot HSE06 against r²SCAN+rVV10": {"on_each_member's_sign": {"agree": 11, "disagree": 0}, "on_each_pair's_order": {"agree": 54, "disagree": 0, "too_close_to_tell": 1}, "mean_difference": 0.557, "mean_absolute_difference_as_percent_of_the_mean_size": 7.6, "mean_absolute_difference_in_changes_between_members_as_percent_of_their_mean_size": 1.0}, "HSE06 against r²SCAN+rVV10": {"on_each_member's_sign": {"agree": 11, "disagree": 0}, "on_each_pair's_order": {"agree": 53, "disagree": 0, "too_close_to_tell": 2}, "mean_difference": 0.735, "mean_absolute_difference_as_percent_of_the_mean_size": 10.1, "mean_absolute_difference_in_changes_between_members_as_percent_of_their_mean_size": 6.7}}}, {"quantity": "the mean surface stress, in N/m", "methods_and_checks": [{"for": ["bare"], "about": "Single points, in VASP unless another code is named, on r²SCAN+rVV10 structures that the learned potential PET-MAD searched, at 0 K with static nuclei. One-shot HSE06 is HSE06's energy and levels on r²SCAN+rVV10's orbitals, without self-consistency. It hasn't been checked against measurements. A search with twice the effort, from another seed, found a lower form, by over 0.02 J/m², in 0 of 40 bare films that keep their phase. The largest gain was 0.00 J/m², or 0% of their mean surface energy. The records give the forms so found, but a film with no such start may have missed as much."}, {"for": ["1 × (H2O taken up) on each face", "2 × (H2O taken up) on each face", "3 × (H2O taken up) on each face", "4 × (H2O taken up) on each face", "1 × (HF taken up) on each face", "3 × (HF taken up) on each face", "1 × (HCl taken up) on each face", "1 × (NH3 taken up) on each face", "1 × (O replaced by 2 F) on each face", "1 × (O replaced by 2 Cl) on each face", "1 × (O replaced by NH) on each face", "1 × (3 O replaced by 2 N) on each face", "1 × (O added as a peroxide) on each face"], "about": "Single points, in VASP unless another code is named, on r²SCAN+rVV10 structures that the learned potential PET-MAD searched, at 0 K with static nuclei. One-shot HSE06 is HSE06's energy and levels on r²SCAN+rVV10's orbitals, without self-consistency. It hasn't been checked against measurements. A search with twice the effort, from another seed, found a lower form, by over 0.02 J/m², in 3 of 34 films with an ending or moved ions that keep their phase. The largest gain was 0.09 J/m², or 8% of their mean surface energy. The records give the forms so found, but a film with no such start may have missed as much."}], "members": [{"member": "bare", "r²SCAN+rVV10": 1.44}, {"member": "1 × (H2O taken up) on each face", "r²SCAN+rVV10": -0.21}, {"member": "2 × (H2O taken up) on each face", "r²SCAN+rVV10": -0.62}, {"member": "3 × (H2O taken up) on each face", "note": "Some of its molecules are on no cation, and its levels depend on how those are turned, so they aren't compared.", "r²SCAN+rVV10": -0.86}, {"member": "4 × (H2O taken up) on each face", "note": "Some of its molecules are on no cation, and its levels depend on how those are turned, so they aren't compared.", "r²SCAN+rVV10": -0.78}, {"member": "1 × (HF taken up) on each face", "r²SCAN+rVV10": -0.12}, {"member": "3 × (HF taken up) on each face", "note": "Some of its molecules are on no cation, and its levels depend on how those are turned, so they aren't compared.", "r²SCAN+rVV10": 0.08}, {"member": "1 × (HCl taken up) on each face", "r²SCAN+rVV10": -1.57}, {"member": "1 × (NH3 taken up) on each face", "r²SCAN+rVV10": -0.88}, {"member": "1 × (O replaced by 2 F) on each face", "r²SCAN+rVV10": -0.05}, {"member": "1 × (O replaced by 2 Cl) on each face", "r²SCAN+rVV10": -2.98}, {"member": "1 × (O replaced by NH) on each face", "r²SCAN+rVV10": 1.02}, {"member": "1 × (3 O replaced by 2 N) on each face", "r²SCAN+rVV10": -2.83}, {"member": "1 × (O added as a peroxide) on each face", "r²SCAN+rVV10": 1.04}]}, {"quantity": "the mean surface energy of its two faces, against free H2O at 0 K, in J/m²", "methods_and_checks": ["Single points, in VASP unless another code is named, on r²SCAN+rVV10 structures that the learned potential PET-MAD searched, at 0 K with static nuclei. One-shot HSE06 is HSE06's energy and levels on r²SCAN+rVV10's orbitals, without self-consistency. r²SCAN+rVV10's adsorption energies of water, with no vibrations, against 10 heats measured on oxides' powders: 39% off on average (our mark is 25%), and 10 are too large in size; the changes between them are 59% off (mark 50%), and 26 of 33 go the right way. This missed our marks. r²SCAN+rVV10's adsorption energies of water and ammonia, with no vibrations, against 6 from thermal desorption off single faces of TiO2 and MgO: 24% off on average (our mark is 25%), and 5 are too large in size; the changes between them are 40% off (mark 50%), and 6 of 6 go the right way. This met our marks. r²SCAN+rVV10's surface energies with water, against 7 measured on powders: 62% off on average (our mark is 25%), and 0 are too large in size; the changes between them are 92% off (mark 50%), and 13 of 17 go the right way. This missed our marks. A search with twice the effort, from another seed, found a lower form, by over 0.02 J/m², in 3 of 34 films with an ending or moved ions that keep their phase. The largest gain was 0.09 J/m², or 8% of their mean surface energy. The records give the forms so found, but a film with no such start may have missed as much."], "members": [{"member": "1 × (H2O taken up) on each face", "r²SCAN+rVV10": 0.932, "r²SCAN": 0.782, "PBEsol": 0.754, "LDA": 0.77, "one-shot HSE06": 0.735, "HSE06": 0.75}, {"member": "2 × (H2O taken up) on each face", "r²SCAN+rVV10": 0.002, "r²SCAN": -0.045, "PBEsol": -0.033, "LDA": -0.279, "one-shot HSE06": 0.037, "HSE06": 0.034}, {"member": "3 × (H2O taken up) on each face", "note": "Some of its molecules are on no cation, and its levels depend on how those are turned, so they aren't compared.", "r²SCAN+rVV10": -0.331, "r²SCAN": -0.319, "PBEsol": -0.326, "LDA": -0.718, "one-shot HSE06": -0.172, "HSE06": -0.176}, {"member": "4 × (H2O taken up) on each face", "note": "Some of its molecules are on no cation, and its levels depend on how those are turned, so they aren't compared.", "r²SCAN+rVV10": -0.814, "r²SCAN": -0.743, "PBEsol": -0.821, "LDA": -1.411, "one-shot HSE06": -0.528, "HSE06": -0.538}], "agreement": {"margin": 0.02, "all methods": {"on_each_member's_sign": {"agree": 3, "disagree": 1}, "on_each_pair's_order": {"agree": 6, "disagree": 0}}, "r²SCAN against r²SCAN+rVV10": {"on_each_member's_sign": {"agree": 3, "disagree": 0, "too_close_to_tell": 1}, "on_each_pair's_order": {"agree": 6, "disagree": 0}, "mean_difference": -0.0285, "mean_absolute_difference_as_percent_of_the_mean_size": 13.5, "mean_absolute_difference_in_changes_between_members_as_percent_of_their_mean_size": 13.0}, "PBEsol against r²SCAN+rVV10": {"on_each_member's_sign": {"agree": 3, "disagree": 0, "too_close_to_tell": 1}, "on_each_pair's_order": {"agree": 6, "disagree": 0}, "mean_difference": -0.0538, "mean_absolute_difference_as_percent_of_the_mean_size": 10.8, "mean_absolute_difference_in_changes_between_members_as_percent_of_their_mean_size": 10.4}, "LDA against r²SCAN+rVV10": {"on_each_member's_sign": {"agree": 3, "disagree": 0, "too_close_to_tell": 1}, "on_each_pair's_order": {"agree": 6, "disagree": 0}, "mean_difference": -0.357, "mean_absolute_difference_as_percent_of_the_mean_size": 68.6, "mean_absolute_difference_in_changes_between_members_as_percent_of_their_mean_size": 25.3}, "one-shot HSE06 against r²SCAN+rVV10": {"on_each_member's_sign": {"agree": 3, "disagree": 0, "too_close_to_tell": 1}, "on_each_pair's_order": {"agree": 6, "disagree": 0}, "mean_difference": 0.0707, "mean_absolute_difference_as_percent_of_the_mean_size": 32.6, "mean_absolute_difference_in_changes_between_members_as_percent_of_their_mean_size": 28.2}, "HSE06 against r²SCAN+rVV10": {"on_each_member's_sign": {"agree": 3, "disagree": 0, "too_close_to_tell": 1}, "on_each_pair's_order": {"agree": 6, "disagree": 0}, "mean_difference": 0.0702, "mean_absolute_difference_as_percent_of_the_mean_size": 31.0, "mean_absolute_difference_in_changes_between_members_as_percent_of_their_mean_size": 26.9}}}, {"quantity": "the film's energy over the compound's usual crystal, against free H2O at 0 K, in meV per cation", "methods_and_checks": ["Single points, in VASP unless another code is named, on r²SCAN+rVV10 structures that the learned potential PET-MAD searched, at 0 K with static nuclei. One-shot HSE06 is HSE06's energy and levels on r²SCAN+rVV10's orbitals, without self-consistency. r²SCAN+rVV10's adsorption energies of water, with no vibrations, against 10 heats measured on oxides' powders: 39% off on average (our mark is 25%), and 10 are too large in size; the changes between them are 59% off (mark 50%), and 26 of 33 go the right way. This missed our marks. r²SCAN+rVV10's adsorption energies of water and ammonia, with no vibrations, against 6 from thermal desorption off single faces of TiO2 and MgO: 24% off on average (our mark is 25%), and 5 are too large in size; the changes between them are 40% off (mark 50%), and 6 of 6 go the right way. This met our marks. r²SCAN+rVV10's surface energies with water, against 7 measured on powders: 62% off on average (our mark is 25%), and 0 are too large in size; the changes between them are 92% off (mark 50%), and 13 of 17 go the right way. This missed our marks. A search with twice the effort, from another seed, found a lower form, by over 0.02 J/m², in 3 of 34 films with an ending or moved ions that keep their phase. The largest gain was 0.09 J/m², or 8% of their mean surface energy. The records give the forms so found, but a film with no such start may have missed as much."], "members": [{"member": "1 × (H2O taken up) on each face", "r²SCAN+rVV10": 285.6, "r²SCAN": 239.6, "PBEsol": 230.9, "LDA": 235.7, "one-shot HSE06": 225.3, "HSE06": 229.6}, {"member": "2 × (H2O taken up) on each face", "r²SCAN+rVV10": 0.7, "r²SCAN": -13.9, "PBEsol": -10.0, "LDA": -85.4, "one-shot HSE06": 11.2, "HSE06": 10.5}, {"member": "3 × (H2O taken up) on each face", "note": "Some of its molecules are on no cation, and its levels depend on how those are turned, so they aren't compared.", "r²SCAN+rVV10": -101.3, "r²SCAN": -97.8, "PBEsol": -99.9, "LDA": -219.8, "one-shot HSE06": -52.6, "HSE06": -53.9}, {"member": "4 × (H2O taken up) on each face", "note": "Some of its molecules are on no cation, and its levels depend on how those are turned, so they aren't compared.", "r²SCAN+rVV10": -249.3, "r²SCAN": -227.5, "PBEsol": -251.4, "LDA": -432.3, "one-shot HSE06": -161.7, "HSE06": -164.8}], "agreement": {"margin": 3.0, "all methods": {"on_each_member's_sign": {"agree": 3, "disagree": 1}, "on_each_pair's_order": {"agree": 6, "disagree": 0}}, "r²SCAN against r²SCAN+rVV10": {"on_each_member's_sign": {"agree": 3, "disagree": 0, "too_close_to_tell": 1}, "on_each_pair's_order": {"agree": 6, "disagree": 0}, "mean_difference": -8.83, "mean_absolute_difference_as_percent_of_the_mean_size": 13.5, "mean_absolute_difference_in_changes_between_members_as_percent_of_their_mean_size": 13.0}, "PBEsol against r²SCAN+rVV10": {"on_each_member's_sign": {"agree": 3, "disagree": 0, "too_close_to_tell": 1}, "on_each_pair's_order": {"agree": 6, "disagree": 0}, "mean_difference": -16.5, "mean_absolute_difference_as_percent_of_the_mean_size": 10.8, "mean_absolute_difference_in_changes_between_members_as_percent_of_their_mean_size": 10.4}, "LDA against r²SCAN+rVV10": {"on_each_member's_sign": {"agree": 3, "disagree": 0, "too_close_to_tell": 1}, "on_each_pair's_order": {"agree": 6, "disagree": 0}, "mean_difference": -109.0, "mean_absolute_difference_as_percent_of_the_mean_size": 68.7, "mean_absolute_difference_in_changes_between_members_as_percent_of_their_mean_size": 25.3}, "one-shot HSE06 against r²SCAN+rVV10": {"on_each_member's_sign": {"agree": 3, "disagree": 0, "too_close_to_tell": 1}, "on_each_pair's_order": {"agree": 6, "disagree": 0}, "mean_difference": 21.6, "mean_absolute_difference_as_percent_of_the_mean_size": 32.5, "mean_absolute_difference_in_changes_between_members_as_percent_of_their_mean_size": 28.2}, "HSE06 against r²SCAN+rVV10": {"on_each_member's_sign": {"agree": 3, "disagree": 0, "too_close_to_tell": 1}, "on_each_pair's_order": {"agree": 6, "disagree": 0}, "mean_difference": 21.4, "mean_absolute_difference_as_percent_of_the_mean_size": 31.0, "mean_absolute_difference_in_changes_between_members_as_percent_of_their_mean_size": 26.9}}}, {"quantity": "the energy of the change from the bare film, against free H2O at 0 K, in eV for each (H2O taken up)", "methods_and_checks": ["Single points, in VASP unless another code is named, on r²SCAN+rVV10 structures that the learned potential PET-MAD searched, at 0 K with static nuclei. One-shot HSE06 is HSE06's energy and levels on r²SCAN+rVV10's orbitals, without self-consistency. r²SCAN+rVV10's adsorption energies of water, with no vibrations, against 10 heats measured on oxides' powders: 39% off on average (our mark is 25%), and 10 are too large in size; the changes between them are 59% off (mark 50%), and 26 of 33 go the right way. This missed our marks. r²SCAN+rVV10's adsorption energies of water and ammonia, with no vibrations, against 6 from thermal desorption off single faces of TiO2 and MgO: 24% off on average (our mark is 25%), and 5 are too large in size; the changes between them are 40% off (mark 50%), and 6 of 6 go the right way. This met our marks. r²SCAN+rVV10's surface energies with water, against 7 measured on powders: 62% off on average (our mark is 25%), and 0 are too large in size; the changes between them are 92% off (mark 50%), and 13 of 17 go the right way. This missed our marks. A search with twice the effort, from another seed, found a lower form, by over 0.02 J/m², in 3 of 34 films with an ending or moved ions that keep their phase. The largest gain was 0.09 J/m², or 8% of their mean surface energy. The records give the forms so found, but a film with no such start may have missed as much."], "members": [{"member": "1 × (H2O taken up) on each face", "r²SCAN+rVV10": -1.814, "r²SCAN": -1.638, "PBEsol": -1.627, "LDA": -2.101, "one-shot HSE06": -1.424, "HSE06": -1.439}, {"member": "2 × (H2O taken up) on each face", "r²SCAN+rVV10": -1.762, "r²SCAN": -1.58, "PBEsol": -1.536, "LDA": -2.014, "one-shot HSE06": -1.354, "HSE06": -1.377}, {"member": "3 × (H2O taken up) on each face", "note": "Some of its molecules are on no cation, and its levels depend on how those are turned, so they aren't compared.", "r²SCAN+rVV10": -1.379, "r²SCAN": -1.221, "PBEsol": -1.204, "LDA": -1.612, "one-shot HSE06": -1.03, "HSE06": -1.047}, {"member": "4 × (H2O taken up) on each face", "note": "Some of its molecules are on no cation, and its levels depend on how those are turned, so they aren't compared.", "r²SCAN+rVV10": -1.256, "r²SCAN": -1.11, "PBEsol": -1.13, "LDA": -1.527, "one-shot HSE06": -0.937, "HSE06": -0.951}], "agreement": {"margin": 0.03, "all methods": {"on_each_member's_sign": {"agree": 4, "disagree": 0}, "on_each_pair's_order": {"agree": 6, "disagree": 0}}, "r²SCAN against r²SCAN+rVV10": {"on_each_member's_sign": {"agree": 4, "disagree": 0}, "on_each_pair's_order": {"agree": 6, "disagree": 0}, "mean_difference": 0.165, "mean_absolute_difference_as_percent_of_the_mean_size": 10.7, "mean_absolute_difference_in_changes_between_members_as_percent_of_their_mean_size": 6.1}, "PBEsol against r²SCAN+rVV10": {"on_each_member's_sign": {"agree": 4, "disagree": 0}, "on_each_pair's_order": {"agree": 6, "disagree": 0}, "mean_difference": 0.179, "mean_absolute_difference_as_percent_of_the_mean_size": 11.5, "mean_absolute_difference_in_changes_between_members_as_percent_of_their_mean_size": 15.2}, "LDA against r²SCAN+rVV10": {"on_each_member's_sign": {"agree": 4, "disagree": 0}, "on_each_pair's_order": {"agree": 6, "disagree": 0}, "mean_difference": -0.261, "mean_absolute_difference_as_percent_of_the_mean_size": 16.8, "mean_absolute_difference_in_changes_between_members_as_percent_of_their_mean_size": 8.8}, "one-shot HSE06 against r²SCAN+rVV10": {"on_each_member's_sign": {"agree": 4, "disagree": 0}, "on_each_pair's_order": {"agree": 6, "disagree": 0}, "mean_difference": 0.366, "mean_absolute_difference_as_percent_of_the_mean_size": 23.6, "mean_absolute_difference_in_changes_between_members_as_percent_of_their_mean_size": 15.0}, "HSE06 against r²SCAN+rVV10": {"on_each_member's_sign": {"agree": 4, "disagree": 0}, "on_each_pair's_order": {"agree": 6, "disagree": 0}, "mean_difference": 0.349, "mean_absolute_difference_as_percent_of_the_mean_size": 22.5, "mean_absolute_difference_in_changes_between_members_as_percent_of_their_mean_size": 13.8}}}, {"quantity": "the mean surface energy of its two faces, against free HF at 0 K, in J/m²", "methods_and_checks": ["Single points, in VASP unless another code is named, on r²SCAN+rVV10 structures that the learned potential PET-MAD searched, at 0 K with static nuclei. One-shot HSE06 is HSE06's energy and levels on r²SCAN+rVV10's orbitals, without self-consistency. It hasn't been checked against measurements. A search with twice the effort, from another seed, found a lower form, by over 0.02 J/m², in 3 of 34 films with an ending or moved ions that keep their phase. The largest gain was 0.09 J/m², or 8% of their mean surface energy. The records give the forms so found, but a film with no such start may have missed as much."], "members": [{"member": "1 × (HF taken up) on each face", "r²SCAN+rVV10": 0.625, "r²SCAN": 0.456, "PBEsol": 0.479, "LDA": 0.517, "one-shot HSE06": 0.415, "HSE06": 0.43}, {"member": "3 × (HF taken up) on each face", "note": "Some of its molecules are on no cation, and its levels depend on how those are turned, so they aren't compared.", "r²SCAN+rVV10": -1.156, "r²SCAN": -1.224, "PBEsol": -1.086, "LDA": -1.354, "one-shot HSE06": -1.097, "HSE06": -1.103}], "agreement": {"margin": 0.02, "all methods": {"on_each_member's_sign": {"agree": 2, "disagree": 0}, "on_each_pair's_order": {"agree": 1, "disagree": 0}}, "r²SCAN against r²SCAN+rVV10": {"on_each_member's_sign": {"agree": 2, "disagree": 0}, "on_each_pair's_order": {"agree": 1, "disagree": 0}, "mean_difference": -0.119, "mean_absolute_difference_as_percent_of_the_mean_size": 13.3, "mean_absolute_difference_in_changes_between_members_as_percent_of_their_mean_size": 5.7}, "PBEsol against r²SCAN+rVV10": {"on_each_member's_sign": {"agree": 2, "disagree": 0}, "on_each_pair's_order": {"agree": 1, "disagree": 0}, "mean_difference": -0.038, "mean_absolute_difference_as_percent_of_the_mean_size": 12.1, "mean_absolute_difference_in_changes_between_members_as_percent_of_their_mean_size": 12.1}, "LDA against r²SCAN+rVV10": {"on_each_member's_sign": {"agree": 2, "disagree": 0}, "on_each_pair's_order": {"agree": 1, "disagree": 0}, "mean_difference": -0.153, "mean_absolute_difference_as_percent_of_the_mean_size": 17.2, "mean_absolute_difference_in_changes_between_members_as_percent_of_their_mean_size": 5.1}, "one-shot HSE06 against r²SCAN+rVV10": {"on_each_member's_sign": {"agree": 2, "disagree": 0}, "on_each_pair's_order": {"agree": 1, "disagree": 0}, "mean_difference": -0.0755, "mean_absolute_difference_as_percent_of_the_mean_size": 15.1, "mean_absolute_difference_in_changes_between_members_as_percent_of_their_mean_size": 15.1}, "HSE06 against r²SCAN+rVV10": {"on_each_member's_sign": {"agree": 2, "disagree": 0}, "on_each_pair's_order": {"agree": 1, "disagree": 0}, "mean_difference": -0.071, "mean_absolute_difference_as_percent_of_the_mean_size": 13.9, "mean_absolute_difference_in_changes_between_members_as_percent_of_their_mean_size": 13.9}}}, {"quantity": "the film's energy over the compound's usual crystal, against free HF at 0 K, in meV per cation", "methods_and_checks": ["Single points, in VASP unless another code is named, on r²SCAN+rVV10 structures that the learned potential PET-MAD searched, at 0 K with static nuclei. One-shot HSE06 is HSE06's energy and levels on r²SCAN+rVV10's orbitals, without self-consistency. It hasn't been checked against measurements. A search with twice the effort, from another seed, found a lower form, by over 0.02 J/m², in 3 of 34 films with an ending or moved ions that keep their phase. The largest gain was 0.09 J/m², or 8% of their mean surface energy. The records give the forms so found, but a film with no such start may have missed as much."], "members": [{"member": "1 × (HF taken up) on each face", "r²SCAN+rVV10": 191.3, "r²SCAN": 139.6, "PBEsol": 146.6, "LDA": 158.5, "one-shot HSE06": 127.2, "HSE06": 131.8}, {"member": "3 × (HF taken up) on each face", "note": "Some of its molecules are on no cation, and its levels depend on how those are turned, so they aren't compared.", "r²SCAN+rVV10": -354.3, "r²SCAN": -375.1, "PBEsol": -332.8, "LDA": -414.9, "one-shot HSE06": -336.0, "HSE06": -337.8}], "agreement": {"margin": 3.0, "all methods": {"on_each_member's_sign": {"agree": 2, "disagree": 0}, "on_each_pair's_order": {"agree": 1, "disagree": 0}}, "r²SCAN against r²SCAN+rVV10": {"on_each_member's_sign": {"agree": 2, "disagree": 0}, "on_each_pair's_order": {"agree": 1, "disagree": 0}, "mean_difference": -36.3, "mean_absolute_difference_as_percent_of_the_mean_size": 13.3, "mean_absolute_difference_in_changes_between_members_as_percent_of_their_mean_size": 5.7}, "PBEsol against r²SCAN+rVV10": {"on_each_member's_sign": {"agree": 2, "disagree": 0}, "on_each_pair's_order": {"agree": 1, "disagree": 0}, "mean_difference": -11.6, "mean_absolute_difference_as_percent_of_the_mean_size": 12.1, "mean_absolute_difference_in_changes_between_members_as_percent_of_their_mean_size": 12.1}, "LDA against r²SCAN+rVV10": {"on_each_member's_sign": {"agree": 2, "disagree": 0}, "on_each_pair's_order": {"agree": 1, "disagree": 0}, "mean_difference": -46.7, "mean_absolute_difference_as_percent_of_the_mean_size": 17.1, "mean_absolute_difference_in_changes_between_members_as_percent_of_their_mean_size": 5.1}, "one-shot HSE06 against r²SCAN+rVV10": {"on_each_member's_sign": {"agree": 2, "disagree": 0}, "on_each_pair's_order": {"agree": 1, "disagree": 0}, "mean_difference": -22.9, "mean_absolute_difference_as_percent_of_the_mean_size": 15.1, "mean_absolute_difference_in_changes_between_members_as_percent_of_their_mean_size": 15.1}, "HSE06 against r²SCAN+rVV10": {"on_each_member's_sign": {"agree": 2, "disagree": 0}, "on_each_pair's_order": {"agree": 1, "disagree": 0}, "mean_difference": -21.5, "mean_absolute_difference_as_percent_of_the_mean_size": 13.9, "mean_absolute_difference_in_changes_between_members_as_percent_of_their_mean_size": 13.9}}}, {"quantity": "the energy of the change from the bare film, against free HF at 0 K, in eV for each (HF taken up)", "methods_and_checks": ["Single points, in VASP unless another code is named, on r²SCAN+rVV10 structures that the learned potential PET-MAD searched, at 0 K with static nuclei. One-shot HSE06 is HSE06's energy and levels on r²SCAN+rVV10's orbitals, without self-consistency. It hasn't been checked against measurements. A search with twice the effort, from another seed, found a lower form, by over 0.02 J/m², in 3 of 34 films with an ending or moved ions that keep their phase. The largest gain was 0.09 J/m², or 8% of their mean surface energy. The records give the forms so found, but a film with no such start may have missed as much."], "members": [{"member": "1 × (HF taken up) on each face", "r²SCAN+rVV10": -2.38, "r²SCAN": -2.239, "PBEsol": -2.132, "LDA": -2.565, "one-shot HSE06": -2.012, "HSE06": -2.026}, {"member": "3 × (HF taken up) on each face", "note": "Some of its molecules are on no cation, and its levels depend on how those are turned, so they aren't compared.", "r²SCAN+rVV10": -1.884, "r²SCAN": -1.775, "PBEsol": -1.67, "LDA": -2.002, "one-shot HSE06": -1.597, "HSE06": -1.615}], "agreement": {"margin": 0.03, "all methods": {"on_each_member's_sign": {"agree": 2, "disagree": 0}, "on_each_pair's_order": {"agree": 1, "disagree": 0}}, "r²SCAN against r²SCAN+rVV10": {"on_each_member's_sign": {"agree": 2, "disagree": 0}, "on_each_pair's_order": {"agree": 1, "disagree": 0}, "mean_difference": 0.125, "mean_absolute_difference_as_percent_of_the_mean_size": 5.9, "mean_absolute_difference_in_changes_between_members_as_percent_of_their_mean_size": 6.5}, "PBEsol against r²SCAN+rVV10": {"on_each_member's_sign": {"agree": 2, "disagree": 0}, "on_each_pair's_order": {"agree": 1, "disagree": 0}, "mean_difference": 0.231, "mean_absolute_difference_as_percent_of_the_mean_size": 10.8, "mean_absolute_difference_in_changes_between_members_as_percent_of_their_mean_size": 6.9}, "LDA against r²SCAN+rVV10": {"on_each_member's_sign": {"agree": 2, "disagree": 0}, "on_each_pair's_order": {"agree": 1, "disagree": 0}, "mean_difference": -0.151, "mean_absolute_difference_as_percent_of_the_mean_size": 7.1, "mean_absolute_difference_in_changes_between_members_as_percent_of_their_mean_size": 13.5}, "one-shot HSE06 against r²SCAN+rVV10": {"on_each_member's_sign": {"agree": 2, "disagree": 0}, "on_each_pair's_order": {"agree": 1, "disagree": 0}, "mean_difference": 0.327, "mean_absolute_difference_as_percent_of_the_mean_size": 15.4, "mean_absolute_difference_in_changes_between_members_as_percent_of_their_mean_size": 16.3}, "HSE06 against r²SCAN+rVV10": {"on_each_member's_sign": {"agree": 2, "disagree": 0}, "on_each_pair's_order": {"agree": 1, "disagree": 0}, "mean_difference": 0.311, "mean_absolute_difference_as_percent_of_the_mean_size": 14.6, "mean_absolute_difference_in_changes_between_members_as_percent_of_their_mean_size": 17.1}}}, {"quantity": "the mean surface energy of its two faces, against free NH3 and H2O at 0 K, in J/m²", "methods_and_checks": ["Single points, in VASP unless another code is named, on r²SCAN+rVV10 structures that the learned potential PET-MAD searched, at 0 K with static nuclei. One-shot HSE06 is HSE06's energy and levels on r²SCAN+rVV10's orbitals, without self-consistency. It hasn't been checked against measurements. A search with twice the effort, from another seed, found a lower form, by over 0.02 J/m², in 3 of 34 films with an ending or moved ions that keep their phase. The largest gain was 0.09 J/m², or 8% of their mean surface energy. The records give the forms so found, but a film with no such start may have missed as much."], "members": [{"member": "1 × (O replaced by NH) on each face", "r²SCAN+rVV10": 2.569, "r²SCAN": 2.345, "PBEsol": 2.274, "LDA": 2.529, "one-shot HSE06": 2.172, "HSE06": 2.196}, {"member": "1 × (3 O replaced by 2 N) on each face", "r²SCAN+rVV10": 4.696, "r²SCAN": 4.424, "PBEsol": 4.069, "LDA": 4.468, "one-shot HSE06": 4.08, "HSE06": 4.116}], "agreement": {"margin": 0.02, "all methods": {"on_each_member's_sign": {"agree": 2, "disagree": 0}, "on_each_pair's_order": {"agree": 1, "disagree": 0}}, "r²SCAN against r²SCAN+rVV10": {"on_each_member's_sign": {"agree": 2, "disagree": 0}, "on_each_pair's_order": {"agree": 1, "disagree": 0}, "mean_difference": -0.248, "mean_absolute_difference_as_percent_of_the_mean_size": 6.8, "mean_absolute_difference_in_changes_between_members_as_percent_of_their_mean_size": 2.3}, "PBEsol against r²SCAN+rVV10": {"on_each_member's_sign": {"agree": 2, "disagree": 0}, "on_each_pair's_order": {"agree": 1, "disagree": 0}, "mean_difference": -0.461, "mean_absolute_difference_as_percent_of_the_mean_size": 12.7, "mean_absolute_difference_in_changes_between_members_as_percent_of_their_mean_size": 15.6}, "LDA against r²SCAN+rVV10": {"on_each_member's_sign": {"agree": 2, "disagree": 0}, "on_each_pair's_order": {"agree": 1, "disagree": 0}, "mean_difference": -0.134, "mean_absolute_difference_as_percent_of_the_mean_size": 3.7, "mean_absolute_difference_in_changes_between_members_as_percent_of_their_mean_size": 8.8}, "one-shot HSE06 against r²SCAN+rVV10": {"on_each_member's_sign": {"agree": 2, "disagree": 0}, "on_each_pair's_order": {"agree": 1, "disagree": 0}, "mean_difference": -0.506, "mean_absolute_difference_as_percent_of_the_mean_size": 13.9, "mean_absolute_difference_in_changes_between_members_as_percent_of_their_mean_size": 10.3}, "HSE06 against r²SCAN+rVV10": {"on_each_member's_sign": {"agree": 2, "disagree": 0}, "on_each_pair's_order": {"agree": 1, "disagree": 0}, "mean_difference": -0.476, "mean_absolute_difference_as_percent_of_the_mean_size": 13.1, "mean_absolute_difference_in_changes_between_members_as_percent_of_their_mean_size": 9.7}}}, {"quantity": "the film's energy over the compound's usual crystal, against free NH3 and H2O at 0 K, in meV per cation", "methods_and_checks": ["Single points, in VASP unless another code is named, on r²SCAN+rVV10 structures that the learned potential PET-MAD searched, at 0 K with static nuclei. One-shot HSE06 is HSE06's energy and levels on r²SCAN+rVV10's orbitals, without self-consistency. It hasn't been checked against measurements. A search with twice the effort, from another seed, found a lower form, by over 0.02 J/m², in 3 of 34 films with an ending or moved ions that keep their phase. The largest gain was 0.09 J/m², or 8% of their mean surface energy. The records give the forms so found, but a film with no such start may have missed as much."], "members": [{"member": "1 × (O replaced by NH) on each face", "r²SCAN+rVV10": 786.9, "r²SCAN": 718.6, "PBEsol": 696.8, "LDA": 774.7, "one-shot HSE06": 665.4, "HSE06": 672.7}, {"member": "1 × (3 O replaced by 2 N) on each face", "r²SCAN+rVV10": 1438.6, "r²SCAN": 1355.3, "PBEsol": 1246.5, "LDA": 1368.9, "one-shot HSE06": 1249.9, "HSE06": 1261.0}], "agreement": {"margin": 3.0, "all methods": {"on_each_member's_sign": {"agree": 2, "disagree": 0}, "on_each_pair's_order": {"agree": 1, "disagree": 0}}, "r²SCAN against r²SCAN+rVV10": {"on_each_member's_sign": {"agree": 2, "disagree": 0}, "on_each_pair's_order": {"agree": 1, "disagree": 0}, "mean_difference": -75.8, "mean_absolute_difference_as_percent_of_the_mean_size": 6.8, "mean_absolute_difference_in_changes_between_members_as_percent_of_their_mean_size": 2.3}, "PBEsol against r²SCAN+rVV10": {"on_each_member's_sign": {"agree": 2, "disagree": 0}, "on_each_pair's_order": {"agree": 1, "disagree": 0}, "mean_difference": -141.0, "mean_absolute_difference_as_percent_of_the_mean_size": 12.7, "mean_absolute_difference_in_changes_between_members_as_percent_of_their_mean_size": 15.7}, "LDA against r²SCAN+rVV10": {"on_each_member's_sign": {"agree": 2, "disagree": 0}, "on_each_pair's_order": {"agree": 1, "disagree": 0}, "mean_difference": -40.9, "mean_absolute_difference_as_percent_of_the_mean_size": 3.7, "mean_absolute_difference_in_changes_between_members_as_percent_of_their_mean_size": 8.8}, "one-shot HSE06 against r²SCAN+rVV10": {"on_each_member's_sign": {"agree": 2, "disagree": 0}, "on_each_pair's_order": {"agree": 1, "disagree": 0}, "mean_difference": -155.0, "mean_absolute_difference_as_percent_of_the_mean_size": 13.9, "mean_absolute_difference_in_changes_between_members_as_percent_of_their_mean_size": 10.3}, "HSE06 against r²SCAN+rVV10": {"on_each_member's_sign": {"agree": 2, "disagree": 0}, "on_each_pair's_order": {"agree": 1, "disagree": 0}, "mean_difference": -146.0, "mean_absolute_difference_as_percent_of_the_mean_size": 13.1, "mean_absolute_difference_in_changes_between_members_as_percent_of_their_mean_size": 9.7}}}]}